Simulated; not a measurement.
{"formula": "NdCuSb2", "space_group": "P4/nmm", "property": "Mössbauer parameters", "of": {"nucleus": "121Sb"}, "method": {"name": "r²SCAN", "program": "our DFT code", "known_error": "In our tests its isomer shifts missed 16 measured ones by 0.5 mm/s on average, and its quadrupole couplings missed 83 measured ones of various elements, three of them Sb's, by 10% in the median."}, "notes": ["The parameters are for atoms at rest. Velocities are for the γ ray of 37.13 keV. The coupling is eQVzz, for the ground level's tabulated quadrupole moment Q of −543 mb (Stone, IAEA, INDC(NDS)-0833, 2021). A site's number counts its element's sites in the structure's order.", "The isomer shift is against InSb, from the density at the nucleus by a straight line that is fitted to the measured shifts of 16 sites. In our tests that line put InSb itself at +0.47 mm/s, and not at zero. How well it ranks similar crystals hasn't been tested. Any hyperfine field from the 4f moments of Nd is left out.", "Spin–orbit coupling is left out, which can move the gradients at and beside Sb. In our tests it moved some heavy elements' by next to nothing, and Bi's in Bi₂Se₃ by over half.", "The remaining notes are on the crystal's structure and ground state.", "Nd is calculated as trivalent, with its 4f electrons held in the core, so their moment and levels are left out. Its PAW file is pslibrary's, regenerated with an added f projector that was set by agreement with VASP.", "The ground state's values with spin–orbit coupling are our DFT code's without it, plus the changes that VASP finds in r²SCAN, since our DFT code can't add it with our PAW files that hold 4f electrons in the core."], "caution": "Some of these results are doubtful; see the notes after them.", "values": {"sites": {"Sb1": {"isomer_shift_mm_per_s": -1.12, "quadrupole_coupling_mm_per_s": 16.4, "Vzz_1e21_V_per_m2": -37.4, "asymmetry": 0, "Vzz_axis": "along c"}, "Sb2": {"isomer_shift_mm_per_s": 1.49, "quadrupole_coupling_mm_per_s": -1.3, "Vzz_1e21_V_per_m2": 2.96, "asymmetry": 0, "Vzz_axis": "along c"}}, "mean_isomer_shift_mm_per_s": 0.19}, "structure": {"origin_choice": 2, "cell": {"a": 4.319, "c": 10.333}, "sites": [["Nd", "2c", 0.25, 0.25, 0.2528], ["Cu", "2a", 0.75, 0.25, 0], ["Sb", "2b", 0.75, 0.25, 0.5], ["Sb", "2c", 0.25, 0.25, 0.851]], "relaxed_in": "r²SCAN", "starting_structure": "a calculated one from the Materials Project"}, "ground_state": {"method": "r²SCAN", "program": "our DFT code", "energy_above_hull_meV_per_atom": 0, "magnetic_order_without_4f_moments": "none"}, "notes_on_the_results": {"notes": ["At Sb2, a coarser mesh of k-points changes the quadrupole coupling by 0.19 mm/s.", "By Löwdin's projections, Sb1's valence shell holds 1.67 s and 3.40 p electrons, of which the p orbital along the axis of Vzz holds 1.39 electrons, and the two across it 1.01 each on average; Sb2's valence shell holds 1.58 s and 3.98 p electrons, of which the p orbital along the axis of Vzz holds 1.34 electrons, and the two across it 1.32 each on average. These counts move charge from anions to cations, so they compare only between sites with like neighbours, and to about 0.03 electron. In our tests such counts followed large changes of a gradient, but not always those of about 10%. In a few test crystals an s electron was worth about −19 mm/s of shift, and a p electron +1."]}, "run_times": {"this_property": ["Our DFT code, r²SCAN single point with electric field gradients (8 atoms, 2,000 k-points): 15 s on 16 vCPUs (AMD EPYC).", "Our DFT code, r²SCAN single point with electric field gradients (8 atoms, 968 k-points): 28 s on 4 vCPUs (AMD EPYC).", "Our DFT code, r²SCAN single point (8 atoms, 432 k-points): 23 s on 4 vCPUs (AMD EPYC).", "Together these used 7.4 vCPU-minutes."]}}